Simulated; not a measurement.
{"formula": "VP2O7", "space_group": "Fdd2", "property": "electronic permittivity and Born charges", "method": {"name": "HSE06 perturbation theory, with the ions held, on the structure from r²SCAN+U (U = 1 eV on V), in its magnetic order", "program": "dft", "known_error": "In our tests of HSE06 on 15 magnetic insulators, beside four in which it gave no value or didn't finish, the electronic permittivity was typically 6% from the measured one, and no crystal's mean error was much over 10%, except in two compounds of Eu, whose values were 20 and 51% too high."}, "notes": ["The indices and the reflectance, at normal incidence, hold well below the gap and above the vibrations, and the polarisability is by Clausius and Mossotti's relation. A single permittivity is a mean over directions, and the single index and the reflectance follow from the mean electronic permittivity. The principal indices are listed lowest first, and the birefringence is their spread.", "Tensors have x along a and y in the plane of a and b, and a Born tensor is that of the atom at its site's listed position, with a row for each direction of the field. An element's sites are numbered in the structure's order.", "The structure's stability wasn't tested in HSE06.", "The remaining notes are on the crystal's structure and ground state.", "r²SCAN+U can choose the wrong magnetic order, or give one to a crystal that really has none.", "A U can give moments to a compound with one d electron that really has none, as it does the metal SrVO₃, and VO₂, whose ions really pair."], "caution": "The crystal's structure or ground state is in some doubt; see the notes after the results.", "structure": {"cell": {"a": 15.522, "b": 15.589, "c": 4.246}, "sites": [["V", "8a", 0, 0, 0], ["P", "16b", 0.0448, 0.2055, 0.2258], ["O", "8a", 0, 0, 0.6271], ["O", "16b", 0.029, 0.1222, 0.07], ["O", "16b", 0.0292, 0.2816, 0.9807], ["O", "16b", 0.1201, 0.4721, 0.6254]], "relaxed_in": "r²SCAN+U (U = 1 eV on V)", "starting_structure": "a calculated one from the Open Quantum Materials Database"}, "values": {"electronic_permittivity": 2.69, "refractive_index": 1.64, "principal_refractive_indices": [1.631, 1.64, 1.649], "birefringence": 0.018, "reflectance_below_the_gap": 0.059, "electronic_polarisability_Å3_per_formula_unit": 11.0, "electronic_permittivity_tensor": [[2.69, 0, 0], [0, 2.66, 0], [0, 0, 2.72]], "born_charges_e": [{"site": "V", "mean": 3.76, "tensor": [[3.85, 0, 0], [0.06, 3.96, 0], [0, 0, 3.48]]}, {"site": "P", "mean": 3.89, "tensor": [[3.93, -0.14, 0.71], [-0.13, 3.86, 0.72], [-0.28, -0.18, 3.88]]}, {"site": "O1", "mean": -1.28, "tensor": [[-0.69, -0.01, 0], [-0.01, -0.73, 0], [0, 0, -2.42]]}, {"site": "O2", "mean": -1.71, "tensor": [[-1.03, -0.34, -0.2], [-0.41, -2.94, -0.71], [-0.13, -0.58, -1.15]]}, {"site": "O3", "mean": -1.74, "tensor": [[-1.53, 0.44, -0.72], [0.43, -1.51, 0.7], [-0.85, 0.76, -2.19]]}, {"site": "O4", "mean": -1.68, "tensor": [[-2.96, 0.41, 0.27], [0.34, -1.02, -0.12], [0.05, -0.02, -1.06]]}]}, "ground_state": {"method": "r²SCAN+U", "program": "dft", "energy_above_hull_meV_per_atom": 28, "magnetic_order": "antiferromagnetic"}, "notes_on_the_results": {"notes": ["The remaining notes are on the crystal's structure and ground state.", "The crystal lies 28 meV per atom above another structure of this formula, one from Alexandria in space group P-1."]}, "run_times": {"this_property": ["HSE06 single point (20 atoms, 24 k-points, spin-polarised): 2.2 min on 16 vCPUs (AMD EPYC).", "HSE06 DFPT permittivity and Born charges with their ground state (20 atoms, 24 k-points, further k-points of its own for the field's response, spin-polarised): 5.0 min on 32 vCPUs (Intel Xeon).", "Together these used 3.3 vCPU-hours."]}}